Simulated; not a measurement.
{"formula": "Pd5AgP2", "space_group": "Immm", "property": "optical response and colour of a metal", "method": {"name": "r²SCAN", "program": "dft", "known_error": "In our tests on 21 metals, its reflectance near 633 nm missed the measured one by 4 percentage points in the median, but by 19 to 28 in copper, TiN and AuAl₂, and in an earlier test by 38 in VN."}, "notes": ["The spectrum is that of independent particles, without local fields or spin–orbit coupling. The free electrons' damping isn't calculated, but taken as 0.1 eV. The transitions between bands are smeared by 0.1 eV, and their lifetimes, which would smooth peaks and dips, are left out.", "A reflectance is a flat surface's at normal incidence, and the colour is that of its mirror reflection in daylight. They and ε are means over polarisations. The film is free-standing and has that mean ε, and the sunlight is AM1.5G. The sphere is far smaller than the wavelength, and a value for a range is a mean over photon energy.", "The lowest plasmon is taken as the first energy at which ε₁ rises through zero with an ε₂ under 2, or under 5 if that zero is sharp. The strongest peak of energy loss can lie far higher. Over 8 eV ε₁ often grazes zero, so the plasmon can be many eV wide, and another zero could have counted. Its energy hasn't been tested against measurement."], "structure": {"cell": {"a": 3.636, "b": 6.191, "c": 11.141}, "sites": [["Pd", "2a", 0, 0, 0], ["Pd", "8l", 0, 0.2582, 0.3537], ["Ag", "2d", 0.5, 0, 0.5], ["P", "4i", 0, 0, 0.2061]], "relaxed_in": "r²SCAN", "starting_structure": "a calculated one from the Alexandria database"}, "values": {"unscreened_plasma_energy_of_free_electrons_eV": 4.06, "least_unscreened_plasma_energy_over_polarisations_eV": 3.88, "polarisation_of_plasmon_and_onset": "none, as they are those of the mean ε", "lowest_plasmon_eV": 16.42, "interband_onset_eV": null, "reflectance_percent": {"450 nm": 44, "550 nm": 54, "633 nm": 58, "650 nm": 59}, "permittivity_at_633_nm": {"ε1": -5.6, "ε2": 15}, "interband_ε2": {"0.5 eV": 69, "0.75 eV": 45, "1 eV": 35, "1.25 eV": 30, "1.5 eV": 21, "2 eV": 15, "3 eV": 8.5, "5 eV": 6.3}, "plasmonic_quality_−ε1/ε2_at_633_nm": 0.36, "colour_CIELAB": {"L*": 78, "a*": 1, "b*": 9, "C*": 10}, "sunlight_absorbed_by_an_opaque_piece_percent": 40, "daylight_through_a_10_nm_film_percent": 33, "width_of_hyperbolic_range_eV": 0.0, "absorption_of_a_small_sphere_in_water_um2_per_um3": {"400 to 700 nm": 23, "700 to 1350 nm": 5.5}, "mean_interband_ε2_from_800_to_2500_nm": 37}, "ground_state": {"method": "r²SCAN", "program": "dft", "energy_above_hull_meV_per_atom": 46, "magnetic_order": "none"}, "notes_on_the_results": {"notes": ["The free electrons' plasma energy is 4.06 eV (4.1 along a, 3.9 along b and 4.2 along c). The mean ε₁ first rises through zero at 3.00 eV, but with an ε₂ of 8.6 that is too damped to count as a plasmon. The lowest zero that is sharp, or has little loss, is the plasmon at 16.42 eV.", "The mean ε₂ of the transitions between bands is already over 1 at 0.3 eV, the lowest energy that is looked at, so no onset is given. A clear window, in which it stays under 1 just above the plasmon, is looked for only where the plasmon lies under 5 eV.", "At 633 nm, depending on the polarisation, it reflects 59% along a, 55% along b and 61% along c, a contrast of 6 points.", "The absorption of a small sphere of it in water has no strong, clear peak between 0.5 and 5 eV, but rises to 64 μm² per μm³ by 5 eV. The sphere's plasmon needs ε₁ near −3.5 and a small ε₂.", "From 4.25 eV to 5.97 eV, ε₁ is negative for one polarisation and positive for another, and that is the widest of several such stretches. But to count as hyperbolic it has to be larger in size than ε₂ in both, and no such range is 0.05 eV wide. Within that stretch it comes nearest at 4.64 eV, where ε is −0.66 + 6.6i along a, −0.20 + 7.6i along b and 0.68 + 6.0i along c."]}, "run_times": {"this_property": ["r²SCAN single point with independent-particle optics (8 atoms, 480 k-points, 240-point k-mesh for the optics, 126 bands, k·p interpolation between the k-points): 86 s on 4 vCPUs (AMD EPYC)."]}}